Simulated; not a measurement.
{"step": "CH3C(CH2)N* → CH3C(CH)N* + H*", "face": "Ni(111)", "about": "Part of a network of reactions for the thermal atomic layer deposition of Ni on itself. The slab was cut from the crystal at rev-vdW-DF2's lattice (a = 3.497 Å), and is 6.1 Å thick, with its lowest 50% of atoms held. It's a magnet in rev-vdW-DF2, with up to 0.7 μB on an atom, and the learned potentials that proposed its structures take no spin. In rev-vdW-DF2's tests of this slab with Cl, CO and an adatom, a finer k-mesh than the energies' moved an energy of adsorption by up to 0.01 eV (0.8%), a wider cell (where the site was the same) by 0.007 eV (0.4%), and more held layers by 0.01 eV (0.6%), where the percentages are of those energies' mean size. r²SCAN+rVV10 makes the clean slab a stronger magnet than rev-vdW-DF2 does (0.81 μB an atom against 0.65), and can stand apart on it: counted from CH₄ and H₂, it puts a C atom 0.48 eV higher, against at most 0.13 on the pure metals without spin.", "method": "Plane-wave PAW DFT in our DFT code. rev-vdW-DF2 made the structures and vibrations, from starts that learned potentials proposed, and r²SCAN+rVV10, optB88-vdW and RPBE are single points on those structures. optB88-vdW is close kin to rev-vdW-DF2, so their agreement shows little, and RPBE has no dispersion, so it binds large fragments too weakly. A star marks what is adsorbed. Each fragment is alone in its cell on a clean face, where a film that grows is crowded and rough. Energies are electronic, with no zero-point energy unless they say so. The slab is Ni64, with its lowest 32 atoms held, in a cell of 0.85 nm² by 22.5 Å, with a dipole correction. Its k-mesh is 2×2 shifted for structures and 3×3 shifted for energies, which are extrapolated from a Gaussian smearing of 0.2 eV. Each energy had a search for lower electronic states. rev-vdW-DF2's also tested for a magnet, and the other methods have spin only where it found one. Wavenumbers are with the slab held still, so by the reduced mass the stretch of a bond to one of its atoms is too low, by up to about half where that atom is much the lighter. Reactants and products are each at their lowest found, and apart, from runs that aren't among those timed here. Atoms count as bonded within 1.22 times the sum of their covalent radii plus 0.1 Å, and hollows of different stacking aren't told apart.", "search": "The learned potential PET-MAD began 18 scans and 40 guesses with the bonds half made, and refined the lowest, which it also tried at 24 other places. Another learned potential climbed from 32 copies of the lowest tops. DFT tried 2 of the lowest paths, and a lower one may exist. Moves between sites and conformers are taken to be faster than the step. One calculator jumped between all these structures, which is the likely cause of any warning on its trajectory's energy.", "known_errors": ["Against 15 barriers of small molecules on Ru, Rh, Ir and NiAl, derived from measurements (three are those of functionals that match molecular beams, one of them RPBE), the mean absolute error was 0.41 eV (46% of the mean size) in rev-vdW-DF2, 0.50 (55%) in r²SCAN+rVV10, 0.35 (39%) in optB88-vdW and 0.16 (18%) in RPBE. On average rev-vdW-DF2 put the 7 from the gas 0.56 eV (77%) too low, the 5 splittings on the surface 0.29 eV (31%) too low and the 3 recombinations 0.28 eV (22%) too high. In rev-vdW-DF2, 29 differences between them of over 0.2 eV (0.87 on average) were 58% off, and 86% had the right sign. So rev-vdW-DF2 missed our pass mark (0.2 eV and 25%, with differences under 50% off and 85% right in sign). RPBE met it. Trends between faces are barely tested. No measured case had a halogen, a precursor or a large ligand, or was on Mo or a silicide.", "A random 162 steps were searched again on PET-MAD alone, about three times as hard and from another seed. In rev-vdW-DF2 its top was over 0.1 eV lower (about 14% of a typical barrier) in 24, and that much higher in 11. Only 10 of the lower ones were converged saddles that lead to the products, and those were at most 0.5 eV lower.", "As a test of the program alone, VASP made r²SCAN+rVV10 single points on the same structures for 1099 steps of smaller fragments without spin. Its barriers differed from our DFT code's by a mean 0.004 eV (0.6% of their mean size), and by at most 0.03."], "outcome": "The top is a saddle that was converged on DFT's forces, with a negative curvature along its mode. DFT relaxations from its two sides gave the structures before and after it. Those could stop at 0.05 eV/Å, so either may be a shelf and no true minimum.", "top_above_the_reactants_eV": {"rev-vdW-DF2": 0.54, "r²SCAN+rVV10": 0.46, "optB88-vdW": 0.65, "RPBE": 0.66, "range": "0.20 eV, 35% of their mean size (0.19 eV without RPBE)"}, "reaction_energy_eV": {"rev-vdW-DF2": -0.03, "r²SCAN+rVV10": -0.07, "optB88-vdW": 0.07, "RPBE": 0.09, "range": "0.16 eV, of values near zero (0.14 eV without RPBE)", "signs": "differ"}, "rates": {"about": "By transition-state theory, at kT/h over the highest in free energy of the top and the two sides, with no tunnelling, diffusion or count of equivalent paths. Where two fragments meet, a constant is per site, and is to be multiplied by both coverages. The adsorbate's atoms vibrate harmonically on a rigid slab, with imaginary modes and those under 50 cm⁻¹ raised to that, which understates the entropy of what is loosely bound.", "°C": [200, 300, 400], "forward": {"rev-vdW-DF2_zero_point_change_to_the_top_eV": -0.16, "rev-vdW-DF2_prefactor_over_the_top_at_300_°C_per_s": "1.0e+13", "log10_rate_constant_per_s": {"rev-vdW-DF2": [8.9, 9.7, 10.2], "r²SCAN+rVV10": [9.7, 10.3, 10.8], "optB88-vdW": [7.7, 8.7, 9.4], "RPBE": [7.6, 8.6, 9.3], "range": [2.1, 1.7, 1.5], "range_without_RPBE": [2.0, 1.6, 1.4]}}, "backward": {"rev-vdW-DF2_zero_point_change_to_the_top_eV": -0.02, "rev-vdW-DF2_prefactor_over_the_top_at_300_°C_per_s": "1.3e+13", "log10_rate_constant_per_s": {"rev-vdW-DF2": [7.3, 8.3, 9.1], "r²SCAN+rVV10": [7.6, 8.6, 9.3], "optB88-vdW": [7.1, 8.2, 9.0], "RPBE": [7.3, 8.4, 9.2], "range": [0.5, 0.4, 0.3], "range_without_RPBE": [0.5, 0.4, 0.3]}}}, "in_rev-vdW-DF2": {"apart": {"CH3C(CH2)N*": "C to 1 Ni (×2); N to 3 Ni", "CH3C(CH)N*": "C to 3 Ni; C to 1 Ni; N to 3 Ni", "H*": "H to 3 Ni"}, "along_the_path": {"before": {"eV_against_the_top_on_the_structures_mesh": -0.54, "parting_C1–H3_Å": 1.13, "bonded": "C to 2 Ni; C to 1 Ni; N to 3 Ni"}, "top": {"eV_against_the_top_on_the_structures_mesh": 0.0, "parting_C1–H3_Å": 1.72, "bonded": "C to 3 Ni; H to 1 Ni; C to 1 Ni; N to 3 Ni"}, "after": {"eV_against_the_top_on_the_structures_mesh": -0.54, "parting_C1–H3_Å": 2.85, "bonded": "C to 3 Ni; H to 3 Ni; C to 1 Ni; N to 3 Ni"}}, "at_the_top": {"bonds_to_the_slab_Å": {"C1–Ni(s)": [1.9, 2.12, 2.24], "H3–Ni(s)": [1.5], "C4–Ni(s)": [2.03], "N9–Ni(s)": [1.83, 1.85, 2.0]}, "own_bonds_Å": {"C1–H2": 1.1, "C1–C4": 1.45, "C4–C5": 1.5, "C5–H6": 1.1, "C5–H7": 1.1, "C5–H8": 1.1, "C4–N9": 1.37}, "bader_charge_e": -0.84, "bader_charges_e": {"C1": -0.31, "H2": 0.06, "H3": -0.04, "C4": 0.39, "C5": 0.03, "H6": 0.02, "H7": 0.03, "H8": 0.03, "N9": -1.04}, "work_function_eV": {"clean": 5.33, "with_it": 4.5}, "d_band_centre_of_the_bonded_atoms_when_clean_eV": -1.46, "moment_of_the_cell_μB": {"clean": 41.45, "with_it": 40.02}, "largest_move_of_a_slab_atom_Å": 0.14, "wavenumbers_cm-1": "833i 121 129 162 208 273 295 369 400 510 575 628 773 874 963 1000 1074 1216 1301 1348 1419 1423 1831 2936 2941 3003 3035", "structure_Å": "C1 0.00 0.00 1.54; H2 -0.59 0.61 2.24; H3 1.55 0.75 1.48; C4 0.21 -1.37 1.97; C5 -0.46 -1.96 3.18; H6 -1.44 -1.49 3.35; H7 0.17 -1.79 4.07; H8 -0.60 -3.04 3.05; N9 1.07 -2.13 1.23; Ni(s) 0.98 0.75 0.09; Ni(s) -0.38 -1.44 0.03; Ni(s) -1.52 0.72 0.06; Ni(s) 2.28 -1.45 0.02; Ni(s) 0.98 -3.62 0.13"}}, "run_times": ["a search for a fragment's poses with the learned potential PET-MAD (73 atoms): 662 s on 16 vCPUs (Intel Xeon).", "a search for a step's saddles with the learned potential PET-MAD (73 atoms): 305 s on 16 vCPUs (AMD EPYC).", "rev-vdW-DF2 search for a saddle and its ends in our DFT code, with the learned potential PET-MAD choosing the steps (73 atoms): 802 s on 16 vCPUs (AMD EPYC).", "rev-vdW-DF2 relaxation of a slab in our DFT code (64 atoms): 78 s on 16 vCPUs (AMD EPYC).", "rev-vdW-DF2 single point on a slab in our DFT code, with a search for lower electronic states, 3 runs (64 to 73 atoms): 145 to 246 s each on 16 vCPUs (AMD EPYC, Intel Xeon).", "r²SCAN+rVV10 single point on a slab in our DFT code, with a search for lower electronic states, 2 runs (64 to 73 atoms): 550 to 965 s each on 16 vCPUs (Intel Xeon).", "optB88-vdW single point on a slab in our DFT code, with a search for lower electronic states, 2 runs (64 to 73 atoms): 158 to 335 s each on 16 vCPUs (AMD EPYC, Intel Xeon).", "RPBE single point on a slab in our DFT code, with a search for lower electronic states, 2 runs (64 to 73 atoms): 139 to 316 s each on 16 vCPUs (AMD EPYC, Intel Xeon).", "searches for saddles and their ends with a learned potential, and not DFT (73 atoms): 24 s on one shared H100.", "rev-vdW-DF2 force constants of an adsorbate by finite differences in our DFT code, 2 runs (73 atoms): 594 to 661 s each on 16 vCPUs (AMD EPYC)."]}